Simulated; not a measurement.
{"formula": "TaH6C2O2Br3", "space_group": "P-1", "property": "effective masses", "method": {"name": "r²SCAN+rVV10 without spin–orbit coupling or phonons, as the bare bands' conductivity masses, averaged over each edge's carriers at 300 K", "program": "The DFT code and BoltzTraP2 26.3.1"}, "notes": ["A carrier's mass is the harmonic mean over directions.", "The distance to the next band is the least at one k-point, among the states within 0.1 eV of the edge.", "A density-of-states mass gives the effective density of states at 300 K, and can lie under the conductivity mass where a band isn't parabolic.", "Spin–orbit coupling on its heavy atoms can change the masses markedly.", "Coordinates of k are in the reciprocal axes of the conventional cell.", "The remaining notes are on the crystal's structure and ground state.", "In a crystal of molecules, the gap in r²SCAN+rVV10 was typically 35 to 45% narrower than by G₀W₀ in our tests."], "values": {"electron_mass_mₑ": 20, "electron_masses_by_direction_mₑ": {"at 9° from [1−1−1]": 14, "at 25° from [101]": 19, "at 24° from the normal to the ac plane": 38}, "electron_density_of_states_mass_mₑ": 17, "effective_density_of_conduction_states_at_300_K_per_cm3": 1.7e+21, "conduction_bottom_at": "near k = (0.38, 0.23, 0.13)", "distance_to_the_next_conduction_band_eV": 0.0, "hole_mass_mₑ": 9.1, "hole_masses_by_direction_mₑ": {"at 4° from c": 4.7, "at 6° from a": 10, "at 3° from the normal to the ac plane": 48}, "hole_density_of_states_mass_mₑ": 8.2, "effective_density_of_valence_states_at_300_K_per_cm3": 5.9e+20, "valence_top_at": "zone-boundary point k = (0, 0, 0.5)", "distance_to_the_next_valence_band_eV": 0.0}, "structure": {"cell": {"a": 6.41, "b": 7.229, "c": 9.241, "alpha": 76.2, "beta": 81.09, "gamma": 78.13}, "sites": [["Ta", "2i", 0.0146, 0.0634, 0.3061], ["H", "2i", 0.1549, 0.4898, 0.0791], ["H", "2i", 0.2182, 0.3526, 0.446], ["H", "2i", 0.3261, 0.3351, 0.9667], ["H", "2i", 0.4251, 0.1761, 0.378], ["H", "2i", 0.3791, 0.1774, 0.5731], ["H", "2i", 0.4178, 0.3761, 0.1278], ["C", "2i", 0.2785, 0.3603, 0.08], ["C", "2i", 0.3043, 0.2038, 0.4706], ["O", "2i", 0.152, 0.0739, 0.4904], ["O", "2i", 0.1935, 0.2002, 0.169], ["Br", "2i", 0.2448, 0.9913, 0.8482], ["Br", "2i", 0.2198, 0.6116, 0.6755], ["Br", "2i", 0.2458, 0.7472, 0.2814]], "relaxed_in": "r²SCAN+rVV10", "starting_structure": "a measured one from the Crystallography Open Database"}, "ground_state": {"method": "r²SCAN+rVV10", "program": "dft", "energy_above_hull_meV_per_atom": 109, "magnetic_order": "none"}, "notes_on_the_results": {"on_the_method": {"known_error": "We have no test on crystals of molecules or on bands as narrow as its electrons' and holes', whose masses depend strongly on the functional, and whose real carriers often hop as small polarons."}}, "run_times": {"this_property": ["r²SCAN+rVV10 single point with band energies, 5 runs (28 atoms, 32 k-points): from 8 s (bands at 1 k-point) to 48 s (bands at 320 k-points) on 16 vCPUs (Intel Xeon), summing to 2.2 min.", "BoltzTraP2, band interpolation and Boltzmann transport (28 atoms, 7 bands, 337 irreducible k-points): 5 s on 4 vCPUs (AMD EPYC).", "Together these used 36 vCPU-minutes."]}}